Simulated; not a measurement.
{"formula": "EuPtSb", "space_group": "Pnma", "property": "electric field gradients and quadrupole couplings", "method": {"name": "r²SCAN", "program": "dft", "known_error": "These runs use the DFT code's usual PAW data, as the ground state did."}, "notes": ["The gradients are for atoms at rest. Vzz is the tensor's principal value of largest size. A coupling is the size of eQVzz/h, for the isotope's tabulated quadrupole moment Q (Stone, IAEA, INDC(NDS)-0833, 2021).", "Spin–orbit coupling is left out, which can move the gradients at and beside Eu, Pt and Sb. In our tests it moved some heavy elements' by next to nothing, and Bi's in Bi₂Se₃ by over half.", "We haven't compared a gradient at Eu with measurement, so the known error doesn't cover it.", "We haven't compared a gradient at Pt with measurement, so the known error doesn't cover it.", "The remaining notes are on the crystal's structure and ground state.", "r²SCAN puts Eu's filled 4f levels too high, which narrows the gap of a compound of divalent Eu or closes it, and its volume can be 5% too small. It also binds trivalent Eu too weakly, by about 0.6 eV for each Eu atom beyond its usual error, in our test against measurement.", "r²SCAN can choose the wrong magnetic order in a metal."], "caution": "Some of these results are doubtful; see the notes after them.", "values": {"sites": {"Eu": {"Vzz_1e21_V_per_m2": -2.83, "asymmetry": 0.42, "isotope": "151Eu", "quadrupole_coupling_size_MHz": 61.7, "highest_NQR_line_MHz": 17.9}, "Pt": {"Vzz_1e21_V_per_m2": 9.66, "asymmetry": 0.39, "Vzz_axis": "towards a neighbouring Sb"}, "Sb": {"Vzz_1e21_V_per_m2": 8.7, "asymmetry": 0.53, "isotope": "121Sb", "quadrupole_coupling_size_MHz": 114, "highest_NQR_line_MHz": 32.6}}}, "structure": {"cell": {"a": 7.583, "b": 4.659, "c": 7.94}, "sites": [["Eu", "4c", 0.0089, 0.25, 0.1977], ["Pt", "4c", 0.3041, 0.25, 0.9156], ["Sb", "4c", 0.1861, 0.25, 0.5907]], "relaxed_in": "r²SCAN", "starting_structure": "a calculated one from the Materials Project"}, "ground_state": {"method": "r²SCAN", "program": "dft", "energy_above_hull_meV_per_atom": 0, "magnetic_order": "antiferromagnetic"}, "notes_on_the_results": {"notes": ["By Löwdin's projections in the DFT code, Pt's d orbitals hold 9.08 electrons, and dxy + dx²−y² − (dxz + dyz)/2 − dz² is −0.03, with z along the axis of Vzz. These counts move charge from anions to cations, so they compare only between sites with like neighbours, and to about 0.03 electron. A positive imbalance makes Vzz more positive, but uneven p orbitals, which aren't counted, often outweigh it.", "The gradient at Pt is what is left of large parts that cancel.", "At Eu and Sb, a coarser mesh of k-points may change the gradient by up to a quarter, or by 0.04 × 10²¹ V/m² where it is small.", "The gradients are those of the magnetic state, whose order, uneven filling of the orbitals or slight distortion can give a site a gradient or an asymmetry that the structure's symmetry forbids. Where it makes a site's atoms differ, the largest is given. Vzz runs from −2.83 to −2.45 at Eu. An NQR line leaves out the hyperfine field of that order, which would split it.", "The remaining notes are on the crystal's structure and ground state.", "Only estimates put some other structures of this formula higher, so one may still be lower. They rest on stored DFT results in the DFT code's r²SCAN.", "Spin–orbit coupling takes the ground state's density of states at the Fermi level from 0.76 to 1.12 per eV per atom. So large a change may come from a sharp peak, and is then unreliable."]}, "run_times": {"this_property": ["r²SCAN single point with electric field gradients (24 atoms, 350 k-points, spin-polarised): 3.3 min on 16 vCPUs (Intel Xeon).", "r²SCAN single point with electric field gradients on a coarser k-mesh as a check (24 atoms, 192 k-points, spin-polarised): 5.0 min on 16 vCPUs (Intel Xeon).", "r²SCAN single point (24 atoms, 192 k-points, spin-polarised): 4.2 min on 16 vCPUs (AMD EPYC).", "Together these used 3.3 vCPU-hours."]}}